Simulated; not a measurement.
{"formula": "C13H13F3N2O4S", "space_group": "P-1", "property": "effective masses", "method": {"name": "r²SCAN+rVV10 without spin–orbit coupling or phonons, as the bare bands' conductivity masses, averaged over each edge's carriers at 300 K", "program": "The DFT code and BoltzTraP2 26.3.1"}, "notes": ["A carrier's mass is the harmonic mean over directions.", "The distance to the next band is the least at one k-point, among the states within 0.1 eV of the edge.", "A density-of-states mass gives the effective density of states at 300 K, and can lie under the conductivity mass where a band isn't parabolic.", "Values are capped at 50 mₑ. A heavier mass is only rough, and the interpolation's noise can make it far too light.", "Coordinates of k are in the reciprocal axes of the conventional cell.", "The remaining notes are on the crystal's structure and ground state.", "In a crystal of molecules, the gap in r²SCAN+rVV10 was typically 35 to 45% narrower than by G₀W₀ in our tests."], "structure": {"cell": {"a": 6.142, "b": 8.673, "c": 13.71, "alpha": 79.62, "beta": 89.44, "gamma": 74.73}, "sites": [["C", "2i", 0.0425, 0.1972, 0.103], ["C", "2i", 0.0389, 0.7158, 0.2795], ["C", "2i", 0.0913, 0.3083, 0.569], ["C", "2i", 0.0974, 0.7705, 0.0937], ["C", "2i", 0.1306, 0.1628, 0.9353], ["C", "2i", 0.163, 0.4638, 0.7889], ["C", "2i", 0.1949, 0.8489, 0.4018], ["C", "2i", 0.1994, 0.1458, 0.0337], ["C", "2i", 0.1803, 0.7572, 0.1961], ["C", "2i", 0.1851, 0.7366, 0.9258], ["C", "2i", 0.1914, 0.3918, 0.622], ["C", "2i", 0.2551, 0.7218, 0.0235], ["C", "2i", 0.4016, 0.8811, 0.6712], ["H", "2i", 0.0185, 0.4958, 0.8344], ["H", "2i", 0.0979, 0.1864, 0.1793], ["H", "2i", 0.1253, 0.8888, 0.469], ["H", "2i", 0.1119, 0.2885, 0.4935], ["H", "2i", 0.1978, 0.5734, 0.7482], ["H", "2i", 0.1955, 0.9534, 0.3449], ["H", "2i", 0.2529, 0.1226, 0.8813], ["H", "2i", 0.3118, 0.3896, 0.8332], ["H", "2i", 0.309, 0.6965, 0.8725], ["H", "2i", 0.3102, 0.4632, 0.6015], ["H", "2i", 0.3659, 0.7714, 0.4179], ["H", "2i", 0.3754, 0.0921, 0.057], ["H", "2i", 0.4313, 0.6702, 0.0468], ["O", "2i", 0.1766, 0.2542, 0.3471], ["O", "2i", 0.3616, 0.781, 0.2152], ["O", "2i", 0.3824, 0.3961, 0.2234], ["O", "2i", 0.4509, 0.3842, 0.401], ["N", "2i", 0.0511, 0.7558, 0.3698], ["N", "2i", 0.1096, 0.3758, 0.715], ["S", "2i", 0.3771, 0.311, 0.3244], ["F", "2i", 0.1979, 0.8542, 0.6869], ["F", "2i", 0.3904, 0.9777, 0.5822], ["F", "2i", 0.443, 0.9627, 0.7401]], "relaxed_in": "r²SCAN+rVV10", "starting_structure": "a measured one from the Crystallography Open Database"}, "values": {"electron_mass_mₑ": 4.1, "electron_masses_by_direction_mₑ": {"along [01−1]": 1.5, "at 23° from [110]": 29, "at 23° from [1−10]": 46}, "electron_density_of_states_mass_mₑ": 6.9, "effective_density_of_conduction_states_at_300_K_per_cm3": 4.5e+20, "conduction_bottom_at": "zone-boundary point k = (0.5, 0, 0)", "distance_to_the_next_conduction_band_eV": 0.07, "hole_mass_mₑ": 11, "hole_masses_by_direction_mₑ": {"normal to the bc plane": 7.4, "at 3° from b": 8.5, "at 3° from the normal to the ab plane": "over 50"}, "hole_density_of_states_mass_mₑ": 6.1, "effective_density_of_valence_states_at_300_K_per_cm3": 3.8e+20, "valence_top_at": "zone-boundary point k = (0.5, 0, −0.5)", "distance_to_the_next_valence_band_eV": 0.01}, "ground_state": {"method": "r²SCAN+rVV10", "program": "dft", "energy_above_hull_meV_per_atom": 283, "magnetic_order": "none"}, "notes_on_the_results": {"notes": ["The valence band comes within 0.02 eV of its top at the zone-boundary point k = (0.5, 0, 0) too.", "Holes, whose edge lies at the zone-boundary point k = (0.5, 0, −0.5): 7.42 mₑ normal to the bc plane, 8.53 at 3° from b and 56 at 3° from the normal to the ab plane, with a harmonic mean of 11.1. Their band comes within 0.02 eV of that edge at the zone-boundary point k = (0.5, 0, 0), where the gap counts as direct. Their density-of-states mass, with all bands and valleys, is 6.13 mₑ. At the edge's own wavevector, the next band lies 0.18 eV lower. Among the states within 0.1 eV of the edge, that vertical distance falls to about 0.01 eV.", "The remaining notes are on the crystal's structure and ground state.", "Its volume ends 8% smaller than in the measured structure from which it began. The calculation leaves out thermal and zero-point expansion."], "on_the_method": {"known_error": "We have no test on crystals of molecules or on bands as narrow as its electrons' and holes', whose masses depend strongly on the functional, and whose real carriers often hop as small polarons."}}, "run_times": {"this_property": ["r²SCAN+rVV10 single point with band energies, 5 runs (72 atoms, 18 k-points): from 15 s (bands at 50 k-points) to 1.7 min (bands at 320 k-points) on 16 vCPUs (AMD EPYC), summing to 4.5 min.", "BoltzTraP2, band interpolation and Boltzmann transport (72 atoms, 10 bands, 571 irreducible k-points): 5 s on 4 vCPUs (AMD EPYC).", "Together these used 72 vCPU-minutes."]}}